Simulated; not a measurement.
{"material": "amorphous SiO₂/largely crystalline HfO₂ with an oxide layer of 75% Sr and 25% Ti", "family": "dipole layers between amorphous silica and largely crystalline hafnia", "design": {"dopant": "Ti", "codopant": "Sr", "share": 75}, "added_cations_1e14_per_cm2": {"Sr": 5.44, "Ti": 1.81}, "method": "Learned potentials made this structure. NEP89 quenched the two films, and PET-MAD relaxed them, and then, with every mass set to 25 u, melted the middle of the stack at 5000 K, held it at 3200 K for 4.5 ps, cooled it to 1400 K in 9 ps and then to 100 K, and relaxed it. r²SCAN at 500 eV (PAW, Γ point, dipole correction) then relaxed it for up to 12 steps, towards 0.12 eV/Å. Atoms tagged 0 stayed where the potentials put them, and those tagged 2 moved as one body. The undoped stacks' and crystalline oxides' values were calculated beforehand in the DFT code, with the same PAW files. A threshold shift is the vacuum step of a blank, which is the same stack with a layer of HfO₂, less this stack's.", "check_against_measurements": "This method missed its check: for six elements, differences between mean shifts were 0.32 V off, where 0.25 was allowed and predicting no change gives 0.44. That supports a large change's direction, and not its size. The other quantities are unchecked. Measured with Sr alone, in other stacks: the most negative of five caps of unknown dose (Kirsch et al., Applied Physics Letters, 2008), whose shifts were 0.25 to 0.6 V in size (Sivasubramani et al., VLSI Symposium 2007). Measured with Ti alone, in other stacks: about +0.25 V for 1 nm of its oxide (Maeng et al., Applied Physics Letters 96, 082905, 2010).", "limits": "There is no silicon channel, gate metal or fixed charge, and the layer was put at the interface by hand. The potentials have no explicit long-range electrostatics. PET-MAD's energies favour large dipoles more than r²SCAN's do, so it probably exaggerates differences between layers. The slab's free faces can set its gap. The melt's height is fixed by an assumed volume for each oxide, which the added thickness mostly repeats.", "note": "This is one small glass. Its step scatters from glass to glass by 0.6 to 1.2 V, depending on the layer, so only the mean of many is a prediction. A state's shares are as the DFT code divides it among the atoms, and another division would give other shares.", "zero_of_the_shifts": "The blank only adds HfO₂ to HfO₂, which should shift nothing, yet its vacuum step lies 0.26 ± 0.05 V from that of the stack with no layer, for an unknown cause. So the zero of these shifts is unsure by about that much, and those from the blank were mostly more negative than the measured ones.", "threshold_shift_of_all_cells_V": {"mean": -0.927, "standard_error": 0.08, "cells": 128, "mean_from_the_stack_with_no_layer": -0.662}, "r2SCAN": {"vacuum_step_hafnia_less_silica_eV": 0.898, "slab_gap_eV": 3.369, "highest_filled_state_shares": {"O": 0.95, "Si": 0.0, "Hf": 0.05, "Ti": 0.0, "Sr": 0.0}, "lowest_empty_state_shares": {"O": 0.67, "Si": 0.21, "Hf": 0.01, "Ti": 0.04, "Sr": 0.07}, "threshold_shift_V": -2.825, "largest_force_left_eV_per_angstrom": 0.111, "dopants": {"Sr": {"effective_coordination_number": 4.74, "oxygen_bond_angstrom": 2.474, "share_of_its_oxygens_on_Si": 0.52, "share_of_its_oxygens_on_Hf": 0.57}, "Ti": {"effective_coordination_number": 3.93, "oxygen_bond_angstrom": 1.854, "share_of_its_oxygens_on_Si": 0.22, "share_of_its_oxygens_on_Hf": 0.67}}, "Si_O_Si_bridges": 41, "oxygens_on_one_Si": 14, "O_O_bonds": 0}, "structure_from_the_learned_potentials": {"cell_angstrom": [10.5, 10.5, 29.0], "elements": "O O O O Si O O Si Si Si O O Si O O O O Si Si O O O O O Si Si O Si O O O O O Si Si Si O Si Si Si Si O O O O O O Si O O O O O O O O O O Si Si Si O O Si O O Si O O O Si O O O O O Hf O O Hf O O O O Hf O O O O O O O Hf O Hf O Hf O O Hf O O Hf Hf Hf Hf O Hf Hf O O Hf O O Hf O O O O O O Hf Hf O Hf O O O O O Hf Hf Hf O O Hf O Hf O O Hf O O O O O Ti Sr Sr O Sr O Ti O O Sr O Sr O O Sr O", "tags": "101101000001100010010001011001010111111110001101100101011110111010010001211112222122122111112211122211121112211212122121211121121212222212211222111111111111111111", "positions_angstrom": [[2.042, 9.406, 10.095], [8.428, 9.501, 7.389], [1.23, 2.562, 9.629], [1.51, 6.431, 10.601], [6.46, 1.243, 5.913], [6.997, 5.8, 11.411], [7.334, 5.438, 5.63], [0.918, 10.482, 6.427], [5.293, 10.36, 8.158], [8.407, 6.592, 6.088], [3.147, 2.494, 5.996], [9.333, 5.562, 12.664], [9.547, 8.705, 12.949], [2.041, 4.934, 5.966], [6.105, 4.55, 7.88], [6.341, 0.931, 7.505], [5.19, 10.177, 9.765], [0.314, 2.493, 8.24], [7.405, 8.448, 8.085], [4.206, 0.121, 13.724], [0.814, 1.424, 7.15], [8.409, 8.034, 5.258], [5.873, 8.886, 7.696], [4.812, 5.466, 9.844], [0.693, 5.272, 6.834], [6.641, 9.854, 10.53], [5.744, 1.834, 12.436], [3.574, 0.929, 6.041], [9.287, 2.164, 8.633], [5.221, 2.899, 9.919], [3.861, 0.274, 7.517], [3.264, 2.309, 11.442], [2.281, 0.068, 5.529], [0.696, 9.449, 9.255], [5.712, 0.352, 13.279], [8.517, 6.347, 11.466], [6.025, 6.395, 17.774], [0.332, 6.597, 9.505], [9.025, 1.207, 9.91], [6.021, 6.731, 16.12], [9.884, 1.382, 12.594], [7.872, 6.982, 7.58], [10.147, 10.115, 5.479], [5.003, 0.852, 5.243], [6.325, 9.824, 12.092], [10.306, 8.1, 9.388], [0.218, 3.897, 7.499], [4.81, 2.803, 11.533], [0.989, 1.442, 12.158], [9.927, 5.966, 6.063], [1.153, 6.205, 8.062], [0.5, 7.979, 12.693], [7.592, 0.254, 5.253], [9.406, 2.17, 13.893], [3.555, 4.084, 8.007], [7.564, 0.57, 10.019], [4.556, 7.069, 11.765], [5.004, 4.312, 12.149], [1.676, 2.627, 11.227], [6.264, 4.364, 6.248], [5.339, 5.754, 11.412], [10.195, 0.108, 9.766], [9.446, 5.928, 10.14], [4.898, 4.13, 8.92], [9.173, 2.054, 11.288], [6.743, 2.852, 5.798], [3.355, 4.049, 6.381], [1.313, 4.015, 11.93], [0.94, 9.397, 7.631], [4.732, 4.597, 5.693], [8.635, 9.6, 5.78], [7.269, 8.546, 9.725], [4.572, 9.527, 21.942], [5.968, 9.611, 17.508], [8.381, 9.382, 18.089], [8.466, 7.735, 20.096], [9.35, 4.131, 18.179], [7.341, 0.781, 23.701], [2.043, 9.526, 21.735], [0.801, 2.528, 23.324], [7.34, 7.784, 23.713], [3.025, 2.583, 17.719], [7.34, 4.276, 23.707], [4.897, 4.282, 23.75], [1.897, 9.548, 19.583], [4.897, 7.776, 23.752], [4.576, 2.53, 21.936], [0.283, 7.156, 16.693], [0.061, 2.401, 17.803], [8.567, 4.206, 20.096], [3.032, 4.212, 20.099], [5.874, 7.938, 19.688], [6.046, 2.528, 23.33], [9.819, 9.527, 21.944], [6.883, 9.701, 19.541], [3.241, 7.799, 20.068], [6.963, 2.583, 19.739], [4.899, 0.78, 23.752], [7.292, 6.036, 21.752], [6.044, 9.527, 23.333], [9.11, 0.623, 16.342], [0.687, 4.87, 18.689], [7.438, 9.682, 16.155], [0.795, 6.028, 23.326], [2.184, 2.356, 19.48], [9.696, 0.658, 18.423], [0.754, 0.866, 19.736], [3.458, 7.778, 22.221], [6.04, 6.029, 23.333], [0.748, 7.625, 19.695], [7.239, 7.749, 15.749], [8.705, 7.78, 22.235], [9.595, 3.992, 16.024], [7.29, 9.529, 21.748], [7.088, 6.172, 19.582], [4.574, 6.03, 21.933], [10.153, 4.282, 23.754], [7.885, 2.676, 17.999], [2.094, 7.781, 23.699], [8.452, 0.759, 20.044], [9.821, 6.032, 21.94], [9.777, 7.777, 18.392], [4.406, 7.908, 18.137], [3.198, 0.76, 20.108], [3.46, 4.279, 22.218], [6.08, 5.274, 15.436], [3.204, 6.155, 17.982], [2.047, 2.53, 21.735], [6.017, 4.353, 19.602], [2.094, 4.275, 23.692], [2.077, 6.008, 19.628], [3.462, 0.778, 22.218], [8.708, 4.28, 22.233], [10.154, 0.78, 23.753], [9.823, 2.532, 21.94], [0.799, 9.526, 23.325], [0.373, 9.55, 18.129], [8.711, 0.779, 22.23], [2.094, 0.776, 23.689], [4.624, 7.556, 16.112], [0.836, 5.848, 12.489], [2.044, 6.034, 21.74], [10.152, 7.776, 23.757], [7.296, 2.534, 21.746], [8.519, 7.908, 11.954], [1.388, 6.134, 14.336], [0.649, 7.831, 15.052], [1.586, 4.725, 16.36], [4.769, 4.252, 17.63], [3.105, 9.413, 17.999], [7.854, 4.234, 14.26], [1.746, 9.16, 14.96], [10.117, 2.163, 15.768], [9.577, 10.283, 12.576], [8.581, 6.033, 18.14], [3.556, 7.616, 9.638], [5.914, 0.919, 19.598], [2.337, 9.778, 12.579], [6.699, 0.239, 14.56], [9.401, 8.56, 14.549], [3.096, 0.411, 16.103], [1.284, 2.07, 15.378]]}, "structure_after_r2SCAN": {"cell_angstrom": [10.5, 10.5, 29.0], "elements": "O O O O Si O O Si Si Si O O Si O O O O Si Si O O O O O Si Si O Si O O O O O Si Si Si O Si Si Si Si O O O O O O Si O O O O O O O O O O Si Si Si O O Si O O Si O O O Si O O O O O Hf O O Hf O O O O Hf O O O O O O O Hf O Hf O Hf O O Hf O O Hf Hf Hf Hf O Hf Hf O O Hf O O Hf O O O O O O Hf Hf O Hf O O O O O Hf Hf Hf O O Hf O Hf O O Hf O O O O O Ti Sr Sr O Sr O Ti O O Sr O Sr O O Sr O", "tags": "101101000001100010010001011001010111111110001101100101011110111010010001211112222122122111112211122211121112211212122121211121121212222212211222111111111111111111", "positions_angstrom": [[2.089, 9.434, 10.123], [8.428, 9.501, 7.389], [1.301, 2.522, 9.552], [1.693, 6.439, 10.538], [6.46, 1.243, 5.913], [7.141, 5.54, 11.331], [7.334, 5.438, 5.63], [0.918, 10.482, 6.427], [5.293, 10.36, 8.158], [8.407, 6.592, 6.088], [3.147, 2.494, 5.996], [9.485, 5.389, 12.648], [9.616, 8.546, 12.88], [2.041, 4.934, 5.966], [6.105, 4.55, 7.88], [6.341, 0.931, 7.505], [5.213, 10.142, 9.767], [0.314, 2.493, 8.24], [7.405, 8.448, 8.085], [4.364, -0.137, 13.626], [0.814, 1.424, 7.15], [8.409, 8.034, 5.258], [5.873, 8.886, 7.696], [4.854, 5.413, 9.904], [0.693, 5.272, 6.834], [6.692, 9.793, 10.475], [5.821, 1.594, 12.312], [3.574, 0.929, 6.041], [9.287, 2.164, 8.633], [5.225, 2.828, 9.836], [3.861, 0.274, 7.517], [3.337, 2.088, 11.381], [2.281, 0.068, 5.529], [0.755, 9.439, 9.267], [5.863, 0.134, 13.213], [8.626, 6.146, 11.472], [6.358, 5.901, 17.485], [0.454, 6.599, 9.511], [9.022, 1.152, 9.856], [6.215, 6.229, 15.839], [9.904, 1.232, 12.494], [7.872, 6.982, 7.58], [10.147, 10.115, 5.479], [5.003, 0.852, 5.243], [6.479, 9.634, 12.026], [10.376, 8.084, 9.447], [0.218, 3.897, 7.499], [4.889, 2.611, 11.462], [0.965, 1.385, 11.978], [9.927, 5.966, 6.063], [1.153, 6.205, 8.062], [0.582, 7.848, 12.657], [7.592, 0.254, 5.253], [9.516, 1.948, 13.841], [3.555, 4.084, 8.007], [7.572, 0.492, 9.883], [4.806, 6.876, 11.95], [5.078, 4.093, 12.114], [1.78, 2.515, 11.127], [6.264, 4.364, 6.248], [5.481, 5.552, 11.469], [10.216, 0.093, 9.703], [9.642, 5.83, 10.174], [4.898, 4.13, 8.92], [9.092, 1.931, 11.271], [6.743, 2.852, 5.798], [3.355, 4.049, 6.381], [1.519, 3.925, 11.811], [0.94, 9.397, 7.631], [4.732, 4.597, 5.693], [8.635, 9.6, 5.78], [7.288, 8.468, 9.709], [4.959, 8.947, 21.673], [6.266, 9.013, 17.247], [8.696, 8.857, 17.764], [8.814, 7.196, 19.812], [9.819, 3.581, 17.972], [7.728, 0.2, 23.433], [2.43, 8.945, 21.467], [1.188, 1.947, 23.055], [7.728, 7.203, 23.444], [3.438, 1.957, 17.46], [7.728, 3.696, 23.439], [5.285, 3.701, 23.481], [2.215, 9.004, 19.348], [5.285, 7.195, 23.484], [4.964, 1.949, 21.668], [0.495, 6.663, 16.405], [0.571, 1.816, 17.48], [8.989, 3.62, 19.848], [3.448, 3.643, 19.81], [6.241, 7.368, 19.453], [6.433, 1.948, 23.062], [10.207, 8.946, 21.676], [7.258, 9.128, 19.296], [3.614, 7.228, 19.804], [7.395, 1.994, 19.475], [5.286, 0.2, 23.484], [7.679, 5.456, 21.484], [6.432, 8.947, 23.065], [9.479, 0.141, 16.064], [1.122, 4.296, 18.426], [7.74, 9.147, 15.883], [1.183, 5.448, 23.058], [2.569, 1.791, 19.217], [10.033, 0.154, 18.154], [1.101, 0.345, 19.468], [3.845, 7.197, 21.953], [6.428, 5.448, 23.065], [1.112, 7.036, 19.405], [7.43, 7.222, 15.375], [9.092, 7.199, 21.966], [10.13, 3.56, 15.878], [7.678, 8.949, 21.48], [7.438, 5.616, 19.299], [4.962, 5.449, 21.665], [10.54, 3.701, 23.486], [8.487, 1.976, 17.81], [2.481, 7.2, 23.431], [8.828, 0.145, 19.8], [10.208, 5.451, 21.672], [10.102, 7.252, 18.172], [4.745, 7.39, 17.92], [3.558, 0.183, 19.831], [3.848, 3.698, 21.95], [6.235, 4.751, 15.193], [3.544, 5.619, 17.72], [2.435, 1.95, 21.467], [6.47, 3.766, 19.236], [2.482, 3.694, 23.424], [2.472, 5.45, 19.399], [3.85, 0.198, 21.95], [9.096, 3.7, 21.965], [10.541, 0.199, 23.484], [10.211, 1.951, 21.672], [1.187, 8.945, 23.057], [0.672, 9.002, 17.923], [9.098, 0.199, 21.962], [2.481, 0.195, 23.421], [4.824, 7.043, 15.868], [0.973, 5.729, 12.334], [2.432, 5.454, 21.471], [10.539, 7.196, 23.488], [7.684, 1.953, 21.478], [8.586, 7.71, 11.932], [1.656, 5.967, 14.1], [0.813, 7.576, 14.873], [1.939, 4.595, 16.072], [5.057, 3.716, 17.387], [3.405, 8.85, 17.776], [8.325, 4.056, 14.378], [1.972, 8.81, 14.95], [10.532, 1.623, 15.576], [9.672, 10.114, 12.462], [8.948, 5.443, 17.881], [3.766, 7.714, 10.01], [6.314, 0.363, 19.29], [2.245, 9.94, 12.795], [6.869, -0.055, 14.47], [9.491, 8.406, 14.481], [3.579, -0.065, 16.038], [1.551, 1.228, 14.849]]}, "run_times": ["melt and quench of 2 cells with the learned potential PET-MAD, 64 runs (162 atoms): 2,042 to 5,028 s each on 4 vCPUs (AMD EPYC, Intel Xeon).", "r²SCAN relaxation, 128 runs (162 atoms): 118 to 1,230 s each on 16 vCPUs (AMD EPYC, Intel Xeon).", "HSE06 single point, 4 runs (162 atoms): 370 to 527 s each on 16 vCPUs (AMD EPYC)."]}